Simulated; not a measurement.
{"formula": "La2Pd2O5", "space_group": "P4_2/m", "property": "shifts of the vibrations at Γ with pressure", "method": {"name": "harmonic modes at Γ, from force constants by perturbation theory in r²SCAN, in cells with 2% less and more volume, with the shape and atoms relaxed", "program": "The DFT code, with our own scripts for the modes and their slopes", "known_error": "In our tests on 14 insulators without moments, half of 62 measured slopes, all under 10 cm⁻¹ per GPa, were met within 0.4, and nine in ten within 1.1."}, "notes": ["A Grüneisen parameter is −d ln ν/d ln V, and a slope is that times the frequency over the bulk modulus, both at zero pressure and 0 K.", "In our tests, two codes' Grüneisen parameters differed by up to 0.15 for lines above 170 cm⁻¹, and mostly by up to 0.4 for those from 90 to 150, and none under 90 was compared. For a line near 90 cm⁻¹ that pressure softens fast, they were −5.9 and −4.4.", "Polar modes are taken at their transverse frequencies.", "The remaining notes are on the crystal's structure and ground state.", "In our tests on compounds of Rh, Ir, Pd, Pt or Au with oxygen or a halogen, the gap in r²SCAN was typically 30 to 50% narrower than HSE06's, which may itself be too wide."], "structure": {"cell": {"a": 6.711, "c": 5.625}, "sites": [["La", "4j", 0.1078, 0.2632, 0], ["Pd", "4j", 0.4052, 0.6898, 0], ["O", "2e", 0, 0, 0.25], ["O", "8k", 0.2018, 0.5944, 0.2423]], "relaxed_in": "r²SCAN", "starting_structure": "a measured one from the Crystallography Open Database"}, "values": {"highest_mode_slope_cm-1_per_GPa": 4.4, "highest_mode_gruneisen_parameter": 1.11, "least_gruneisen_parameter_of_modes_from_50_cm-1": 0.69, "modes": [{"frequency_cm-1": 98, "symmetry": "Ag", "allowed_in": "Raman", "gruneisen_parameter": 2.6, "slope_cm-1_per_GPa": 1.8, "kinetic_energy_and_motion": "La 77%, Pd 16%"}, {"frequency_cm-1": 106, "symmetry": "Eg", "allowed_in": "Raman", "gruneisen_parameter": 2.1, "slope_cm-1_per_GPa": 1.5, "kinetic_energy_and_motion": "La 81%"}, {"frequency_cm-1": 109, "symmetry": "Eu", "allowed_in": "infrared", "gruneisen_parameter": 2.3, "slope_cm-1_per_GPa": 1.8, "kinetic_energy_and_motion": "La 66%, Pd 30%"}, {"frequency_cm-1": 114, "symmetry": "Au", "allowed_in": "infrared", "gruneisen_parameter": 2.0, "slope_cm-1_per_GPa": 1.6, "kinetic_energy_and_motion": "La 44%, Pd 44%"}, {"frequency_cm-1": 114, "symmetry": "Bg", "allowed_in": "Raman", "gruneisen_parameter": 1.1, "slope_cm-1_per_GPa": 0.8, "kinetic_energy_and_motion": "La 77%, Pd 18%"}, {"frequency_cm-1": 134, "symmetry": "Eu", "allowed_in": "infrared", "gruneisen_parameter": 1.9, "slope_cm-1_per_GPa": 1.8, "kinetic_energy_and_motion": "La 71%, Pd 27%"}, {"frequency_cm-1": 145, "symmetry": "Bg", "allowed_in": "Raman", "gruneisen_parameter": 1.3, "slope_cm-1_per_GPa": 1.3, "kinetic_energy_and_motion": "Pd 61%, La 22%, O 17%"}, {"frequency_cm-1": 158, "symmetry": "Ag", "allowed_in": "Raman", "gruneisen_parameter": 1.5, "slope_cm-1_per_GPa": 1.7, "kinetic_energy_and_motion": "Pd 65%, La 23%"}, {"frequency_cm-1": 161, "symmetry": "Eg", "allowed_in": "Raman", "gruneisen_parameter": 1.4, "slope_cm-1_per_GPa": 1.6, "kinetic_energy_and_motion": "Pd 64%, O 19%, La 17%"}, {"frequency_cm-1": 162, "symmetry": "Bg", "allowed_in": "Raman", "gruneisen_parameter": 1.8, "slope_cm-1_per_GPa": 2.0, "kinetic_energy_and_motion": "Pd 53%, La 45%"}, {"frequency_cm-1": 171, "symmetry": "Bu", "allowed_in": "neither Raman nor infrared", "gruneisen_parameter": 1.56, "slope_cm-1_per_GPa": 1.9, "kinetic_energy_and_motion": "La 91%"}, {"frequency_cm-1": 172, "symmetry": "Bg", "allowed_in": "Raman", "gruneisen_parameter": 1.73, "slope_cm-1_per_GPa": 2.1, "kinetic_energy_and_motion": "La 54%, Pd 41%"}, {"frequency_cm-1": 184, "symmetry": "Ag", "allowed_in": "Raman", "gruneisen_parameter": 0.81, "slope_cm-1_per_GPa": 1.0, "kinetic_energy_and_motion": "Pd 96%"}, {"frequency_cm-1": 186, "symmetry": "Eu", "allowed_in": "infrared", "gruneisen_parameter": 0.73, "slope_cm-1_per_GPa": 0.9, "kinetic_energy_and_motion": "Pd 83%"}, {"frequency_cm-1": 217, "symmetry": "Ag", "allowed_in": "Raman", "gruneisen_parameter": 1.32, "slope_cm-1_per_GPa": 2.0, "kinetic_energy_and_motion": "La 97%"}, {"frequency_cm-1": 239, "symmetry": "Bu", "allowed_in": "neither Raman nor infrared", "gruneisen_parameter": 0.69, "slope_cm-1_per_GPa": 1.1, "kinetic_energy_and_motion": "Pd 77%, O 15%"}, {"frequency_cm-1": 292, "symmetry": "Bu", "allowed_in": "neither Raman nor infrared", "gruneisen_parameter": 2.5, "slope_cm-1_per_GPa": 5.1, "kinetic_energy_and_motion": "O 99%"}, {"frequency_cm-1": 301, "symmetry": "Au", "allowed_in": "infrared", "gruneisen_parameter": 2.27, "slope_cm-1_per_GPa": 4.8, "kinetic_energy_and_motion": "O 93%"}, {"frequency_cm-1": 313, "symmetry": "Eg", "allowed_in": "Raman", "gruneisen_parameter": 2.08, "slope_cm-1_per_GPa": 4.5, "kinetic_energy_and_motion": "O 92%"}, {"frequency_cm-1": 322, "symmetry": "Eg", "allowed_in": "Raman", "gruneisen_parameter": 1.91, "slope_cm-1_per_GPa": 4.3, "kinetic_energy_and_motion": "O 95%"}, {"frequency_cm-1": 339, "symmetry": "Eu", "allowed_in": "infrared", "gruneisen_parameter": 1.68, "slope_cm-1_per_GPa": 4.0, "kinetic_energy_and_motion": "O 95%"}, {"frequency_cm-1": 347, "symmetry": "Au", "allowed_in": "infrared", "gruneisen_parameter": 1.85, "slope_cm-1_per_GPa": 4.5, "kinetic_energy_and_motion": "O 98%"}, {"frequency_cm-1": 374, "symmetry": "Ag", "allowed_in": "Raman", "gruneisen_parameter": 1.52, "slope_cm-1_per_GPa": 4.0, "kinetic_energy_and_motion": "O 91%"}, {"frequency_cm-1": 392, "symmetry": "Bg", "allowed_in": "Raman", "gruneisen_parameter": 1.32, "slope_cm-1_per_GPa": 3.6, "kinetic_energy_and_motion": "O 95%"}, {"frequency_cm-1": 404, "symmetry": "Bu", "allowed_in": "neither Raman nor infrared", "gruneisen_parameter": 1.59, "slope_cm-1_per_GPa": 4.5, "kinetic_energy_and_motion": "O 87%; stretches Pd–O"}, {"frequency_cm-1": 405, "symmetry": "Eg", "allowed_in": "Raman", "gruneisen_parameter": 1.2, "slope_cm-1_per_GPa": 3.4, "kinetic_energy_and_motion": "O 99%"}, {"frequency_cm-1": 420, "symmetry": "Au", "allowed_in": "infrared", "gruneisen_parameter": 1.41, "slope_cm-1_per_GPa": 4.2, "kinetic_energy_and_motion": "O 99%; stretches Pd–O"}, {"frequency_cm-1": 432, "symmetry": "Eu", "allowed_in": "infrared", "gruneisen_parameter": 1.25, "slope_cm-1_per_GPa": 3.8, "kinetic_energy_and_motion": "O 90%"}, {"frequency_cm-1": 474, "symmetry": "Eu", "allowed_in": "infrared", "gruneisen_parameter": 0.92, "slope_cm-1_per_GPa": 3.0, "kinetic_energy_and_motion": "O 94%"}, {"frequency_cm-1": 477, "symmetry": "Bg", "allowed_in": "Raman", "gruneisen_parameter": 1.1, "slope_cm-1_per_GPa": 3.7, "kinetic_energy_and_motion": "O 81%, Pd 18%; stretches Pd–O"}, {"frequency_cm-1": 491, "symmetry": "Ag", "allowed_in": "Raman", "gruneisen_parameter": 1.01, "slope_cm-1_per_GPa": 3.5, "kinetic_energy_and_motion": "O 97%"}, {"frequency_cm-1": 512, "symmetry": "Bu", "allowed_in": "neither Raman nor infrared", "gruneisen_parameter": 1.24, "slope_cm-1_per_GPa": 4.4, "kinetic_energy_and_motion": "O 99%; stretches Pd–O"}, {"frequency_cm-1": 515, "symmetry": "Eg", "allowed_in": "Raman", "gruneisen_parameter": 1.28, "slope_cm-1_per_GPa": 4.6, "kinetic_energy_and_motion": "O 89%; stretches Pd–O"}, {"frequency_cm-1": 522, "symmetry": "Ag", "allowed_in": "Raman", "gruneisen_parameter": 1.27, "slope_cm-1_per_GPa": 4.6, "kinetic_energy_and_motion": "O 89%; stretches Pd–O"}, {"frequency_cm-1": 527, "symmetry": "Au", "allowed_in": "infrared", "gruneisen_parameter": 1.28, "slope_cm-1_per_GPa": 4.7, "kinetic_energy_and_motion": "O 83%, Pd 17%; stretches Pd–O"}, {"frequency_cm-1": 535, "symmetry": "Bg", "allowed_in": "Raman", "gruneisen_parameter": 1.01, "slope_cm-1_per_GPa": 3.8, "kinetic_energy_and_motion": "O 96%"}, {"frequency_cm-1": 552, "symmetry": "Eu", "allowed_in": "infrared", "gruneisen_parameter": 1.21, "slope_cm-1_per_GPa": 4.7, "kinetic_energy_and_motion": "O 92%; stretches Pd–O"}, {"frequency_cm-1": 563, "symmetry": "Bg", "allowed_in": "Raman", "gruneisen_parameter": 1.11, "slope_cm-1_per_GPa": 4.4, "kinetic_energy_and_motion": "O 100%; stretches Pd–O"}], "bulk_modulus_GPa": 143, "percent_change_of_axes_for_1_percent_of_volume": {"a": 0.38, "c": 0.24}}, "ground_state": {"method": "r²SCAN", "program": "dft", "energy_above_hull_meV_per_atom": 0, "magnetic_order": "none"}, "notes_on_the_results": {"notes": ["A separate calculation of its harmonic spectrum, by frozen waves, found no imaginary mode at its own wavevectors."]}, "run_times": {"this_property": ["r²SCAN relaxation in a fixed cell, 5 runs (18 atoms, 144 k-points): from 9 s (2 steps) to 17 s (4 steps) on 16 vCPUs (AMD EPYC), summing to 59 s.", "r²SCAN DFPT Γ-point phonons with their ground state, 3 runs (18 atoms, 54 k-points): 27 to 32 s each on 16 vCPUs (AMD EPYC), summing to 87 s.", "Together these used 39 vCPU-minutes."]}}